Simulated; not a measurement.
{"formula": "Sc2Ir4AlSi3", "space_group": "P-4m2", "property": "relaxed structure and formation energy", "method": {"name": "r²SCAN", "program": "our DFT code", "known_error": "On alloys and other crystals with few anions or none in our tests, it missed measured formation enthalpies by 0.05 eV per atom and volumes by 1.5% on average. Its competing phases and elements may have used any of our builds. Put on one zero, their energies agreed within 0.13 meV per atom in nine of ten, but about one magnetic run in fifty ended in another state."}, "notes": ["A learned potential took the relaxation's first steps, and DFT finished it. No distortion of lower symmetry was looked for, except any that an order of spins or orbitals brings, so the crystal may be unstable against one.", "The values with spin–orbit coupling rest on a further run, with no atom moved. All the others leave it out. In our tests on six compounds, our DFT code and VASP differed by 0.01 eV per atom on average in the coupling's effect on the formation energy.", "The hull is built from a list of measured and predicted phases of these elements, in the same method. Most of those were relaxed by a learned potential and then loosely by DFT, which in a few left the potential's cell as it was.", "In our tests the cohesive energies of 22 transition metals missed by 0.4 eV per atom on average, and a compound carries its elements' errors in proportion.", "The states at the Fermi level are averaged over about 0.1 eV.", "A label such as Ir1 counts that element's sites, in the structure's order.", "The formation energy is relative to hcp Sc (ferromagnetic in r²SCAN, unlike the real metal; the moments lower that metal by about 40 meV per Sc atom), fcc Ir, fcc Al and diamond Si.", "Our list of phases has no other structure of this formula, so none was compared."], "values": {"formation_energy_eV_per_atom": -1.023, "energy_above_hull_meV_per_atom": 84, "cohesive_energy_eV_per_atom": 6.44, "band_gap_eV": 0.0, "states_at_fermi_level_per_eV_per_atom": 0.64, "unenhanced_sommerfeld_coefficient_mJ_per_K2_per_mol_of_atoms": 1.52, "density_g_per_cm3": 10.06, "volume_Å3_per_atom": 16.01, "magnetic_order": "none", "formation_energy_with_spin_orbit_eV_per_atom": -1.011, "band_gap_with_spin_orbit_eV": 0.0, "states_at_fermi_level_with_spin_orbit_per_eV_per_atom": 0.55, "dimensions_of_bonding": 3, "is_polar": false, "nearest_neighbours_Å": {"Ir–Si": 2.3, "Ir–Al": 2.44, "Sc–Ir": 3.05}, "neighbours": {"Sc": "8 Ir (4 at 3.05 and 4 at 3.16 Å), 6 Si (4 at 3.05 and 2 at 3.25 Å) and 2 Al at 3.25 Å", "Ir1 and Ir2": "4 Si at 2.38 Å, 4 Ir at 2.83 Å and 4 Sc at 3.16 Å [distorted cuboctahedron]", "Ir3": "3 Si (1 at 2.30 and 2 at 2.44 Å), 2 Al at 2.44 Å and 4 Sc at 3.05 Å", "Al": "4 Ir at 2.44 Å, 4 Si at 2.83 Å and 4 Sc at 3.25 Å [distorted cuboctahedron]", "Si1": "4 Ir at 2.44 Å, 4 Al at 2.83 Å and 4 Sc at 3.25 Å [distorted cuboctahedron]", "Si2": "5 Ir (1 at 2.30 and 4 at 2.38 Å) and 4 Sc at 3.05 Å"}, "shortest_distances_of_other_pairs_Å": {"Si–Si": 3.84, "Sc–Sc": 4.0, "Al–Al": 4.0}, "lowest_mixture_of_other_formulas": [{"formula": "ScIr2Si2", "space_group": "I4/mmm", "share_of_atoms": 0.5, "formation_energy_eV_per_atom": -1.058, "structure_is_by_analogy": true}, {"formula": "ScIrSi", "space_group": "Pnma", "share_of_atoms": 0.3, "formation_energy_eV_per_atom": -1.234, "structure_is_from": "the Materials Project"}, {"formula": "IrAl", "space_group": "Pm-3m", "share_of_atoms": 0.2, "formation_energy_eV_per_atom": -1.037, "structure_is_from": "the Materials Project"}], "energy_above_that_mixture_meV_per_atom": 84}, "structure": {"cell": {"a": 3.999, "c": 10.011}, "sites": [["Sc", "2g", 0, 0.5, 0.2447], ["Ir", "1a", 0, 0, 0], ["Ir", "1b", 0.5, 0.5, 0], ["Ir", "2g", 0, 0.5, 0.6404], ["Al", "1c", 0.5, 0.5, 0.5], ["Si", "1d", 0, 0, 0.5], ["Si", "2g", 0, 0.5, 0.8704]], "relaxed_in": "r²SCAN", "before_relaxation": {"source": "a calculated one from the Alexandria database", "space_group": "P-4m2", "cell": {"a": 4.032, "c": 10.026}, "sites": [["Sc", "2g", 0, 0.5, 0.2453], ["Ir", "1a", 0, 0, 0], ["Ir", "1b", 0.5, 0.5, 0], ["Ir", "2g", 0, 0.5, 0.6393], ["Al", "1c", 0.5, 0.5, 0.5], ["Si", "1d", 0, 0, 0.5], ["Si", "2g", 0, 0.5, 0.8698]]}}, "notes_on_the_results": {"notes": ["No lower state came from starting with parallel or opposed spins."]}, "run_times": {"relaxation_and_ground_state": ["The learned potential PET-MAD, first guess at the structure, which DFT may not use (10 atoms): 12 s on 4 vCPUs (AMD EPYC).", "Our DFT code, r²SCAN single point, 11 runs: from 9 s (10 atoms, 196 k-points, light settings) to 68 s (10 atoms, 588 k-points) on 4 vCPUs, summing to 5.0 min.", "Our DFT code, r²SCAN single point, 2 runs (20 atoms, spin-polarised, light settings): 17 s (100 k-points) and 21 s (128 k-points) on 16 vCPUs (AMD EPYC).", "Our DFT code, r²SCAN relaxation, 2 runs (10 atoms): 12 s (256 k-points, 6 steps) and 16 s (588 k-points, 4 steps) on 16 vCPUs (AMD EPYC).", "Our DFT code, r²SCAN single point with band energies (10 atoms, 294 k-points, bands at 149 k-points): 14 s on 16 vCPUs (Intel Xeon).", "Our DFT code, r²SCAN single point with density of states (10 atoms, 150 k-points, 1,200-point k-mesh for the density of states): 64 s on 4 vCPUs (Intel Xeon).", "Our DFT code, r²SCAN+SOC single point with density of states (10 atoms, 150 k-points, 1,200-point k-mesh for the density of states): 23 s on 16 vCPUs (AMD EPYC).", "Together these used 52 vCPU-minutes."]}}